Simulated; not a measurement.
{"material": "amorphous SiO₂/largely crystalline HfO₂ with an oxide layer of 50% Al and 50% Tm", "family": "dipole layers between amorphous silica and largely crystalline hafnia", "design": {"dopant": "Tm", "codopant": "Al", "share": 50}, "added_cations_1e14_per_cm2": {"Al": 3.63, "Tm": 3.63}, "method": "Learned potentials made this structure. NEP89 quenched the two films, and PET-MAD relaxed them, and then, with every mass set to 25 u, melted the middle of the stack at 5000 K, held it at 3200 K for 4.5 ps, cooled it to 1400 K in 9 ps and then to 100 K, and relaxed it. r²SCAN in our DFT code at 500 eV (PAW, Γ point, dipole correction) then relaxed it for up to 12 steps, towards 0.12 eV/Å. Atoms tagged 0 stayed where the potentials put them, and those tagged 2 moved as one body. The undoped stacks' and crystalline oxides' values were calculated beforehand in our DFT code, with the same PAW files. A threshold shift is the vacuum step of a blank, which is the same stack with a layer of HfO₂, less this stack's. The learned potential is poor for open 4f shells, so it melted Lu in place of Tm, and only the DFT relaxation tells the two apart. There Tm is trivalent, with its 4f electrons held in the core, so their levels are left out of the gap.", "check_against_measurements": "This method missed its check: for six elements, differences between mean shifts were 0.32 V off, where 0.25 was allowed and predicting no change gives 0.44. That supports a large change's direction, and not its size. The other quantities are unchecked. Measured with Al alone, in other stacks: +40 mV for each 10¹⁴/cm² (Suarez-Segovia et al., IEEE Electron Device Letters), and +0.12 V for 0.56 nm of its oxide (Zheng et al., IEEE Transactions on Electron Devices, 2022). No measured shift was compared for Tm.", "limits": "There is no silicon channel, gate metal or fixed charge, and the layer was put at the interface by hand. The potentials have no explicit long-range electrostatics. PET-MAD's energies favour large dipoles more than r²SCAN's do, so it probably exaggerates differences between layers. The slab's free faces can set its gap. The melt's height is fixed by an assumed volume for each oxide, which the added thickness mostly repeats.", "note": "This is one small glass. Its step scatters from glass to glass by 0.6 to 1.2 V, depending on the layer, so only the mean of many is a prediction. A state's shares are as our DFT code divides it among the atoms, and another division would give other shares.", "caution": "Some of these results are doubtful; see the notes after them.", "zero_of_the_shifts": "The blank only adds HfO₂ to HfO₂, which should shift nothing, yet its vacuum step lies 0.26 ± 0.05 V from that of the stack with no layer, for an unknown cause. So the zero of these shifts is unsure by about that much, and those from the blank were mostly more negative than the measured ones. This layer's mean shift is negative from the blank and positive from the stack with no layer, so the calculation doesn't show which way it moves a threshold.", "threshold_shift_of_all_cells_V": {"mean": -0.088, "standard_error": 0.086, "cells": 127, "mean_from_the_stack_with_no_layer": 0.173}, "r2SCAN": {"vacuum_step_hafnia_less_silica_eV": -1.921, "slab_gap_eV": 3.56, "highest_filled_state_shares": {"O": 0.95, "Si": 0.04, "Hf": 0.0, "Tm": 0.01, "Al": 0.0}, "lowest_empty_state_shares": {"O": 0.39, "Si": 0.0, "Hf": 0.61, "Tm": 0.0, "Al": 0.0}, "threshold_shift_V": 0.281, "largest_force_left_eV_per_angstrom": 0.114, "dopants": {"Al": {"effective_coordination_number": 3.7, "oxygen_bond_angstrom": 1.746, "share_of_its_oxygens_on_Si": 0.47, "share_of_its_oxygens_on_Hf": 0.6}, "Tm": {"effective_coordination_number": 4.67, "oxygen_bond_angstrom": 2.173, "share_of_its_oxygens_on_Si": 0.41, "share_of_its_oxygens_on_Hf": 0.53}}, "Si_O_Si_bridges": 41, "oxygens_on_one_Si": 14, "O_O_bonds": 0}, "HSE06_on_that_structure": {"vacuum_step_hafnia_less_silica_eV": -2.086, "slab_gap_eV": 4.631}, "structure_from_the_learned_potentials": {"cell_angstrom": [10.5, 10.5, 29.0], "elements": "O O Si O Si O Si O O O O Si O Si O O Si O O O O O O Si O O O O Si O O O Si Si Si O O Si O O Si O Si O O Si Si O O Si O Si Si O Si Si O O O O O O O O O O O Si O O Si Si O O Hf Hf O O O Hf Hf O O O O Hf Hf O Hf O Hf Hf O O O O O O O Hf Hf O O O O O O O O O Hf Hf O O O Hf Hf O O Hf O Hf O O O O Hf O Hf Hf O Hf Hf O O O O O Hf O Hf O O O O Tm O Al Tm O O O O Al O O O O Al Al O O Tm Tm", "tags": "00001100111011010101000000110000100001011011001110101111010001100100101011122122111212212221211121221111211112211212122221222111222112221212122111111111111111111111", "positions_angstrom": [[2.664, 7.051, 7.588], [5.564, 3.476, 8.059], [6.219, 0.589, 7.089], [2.446, 10.055, 8.999], [4.696, 3.391, 12.091], [6.15, 0.962, 10.571], [6.163, 3.412, 6.559], [1.375, 8.033, 5.555], [5.375, 10.066, 16.171], [7.062, 6.296, 10.301], [5.614, 7.754, 11.911], [8.824, 4.387, 7.377], [6.222, 3.977, 12.266], [2.319, 1.347, 16.218], [7.292, 1.156, 8.201], [0.638, 6.041, 11.879], [5.41, 6.345, 6.065], [4.039, 7.288, 9.85], [6.736, 7.254, 5.756], [0.198, 10.261, 10.225], [0.376, 8.959, 7.806], [8.032, 5.595, 8.057], [9.531, 3.603, 8.617], [0.558, 3.048, 8.639], [3.46, 4.846, 8.638], [6.916, 9.828, 6.355], [4.66, 1.754, 12.472], [3.829, 2.094, 16.593], [0.179, 8.973, 6.208], [4.008, 6.889, 5.371], [3.392, 2.081, 8.659], [5.607, 4.732, 5.741], [9.738, 3.0, 11.23], [7.649, 8.38, 6.547], [3.836, 6.4, 8.515], [9.908, 4.815, 6.236], [5.872, 1.86, 6.092], [6.024, 8.478, 13.283], [5.21, 6.528, 7.664], [1.295, 7.943, 10.072], [9.466, 9.872, 11.189], [7.77, 8.082, 8.157], [4.113, 8.062, 11.29], [9.551, 6.847, 9.724], [9.162, 8.438, 5.909], [3.307, 0.58, 8.037], [8.054, 6.784, 9.123], [8.158, 9.917, 10.225], [9.243, 0.05, 12.636], [0.934, 4.253, 6.131], [10.077, 2.68, 12.812], [4.21, 3.451, 8.923], [7.58, 0.901, 9.816], [1.527, 2.145, 15.1], [1.065, 9.298, 9.228], [5.236, 0.388, 11.789], [0.987, 2.714, 5.509], [4.535, 3.466, 10.477], [1.383, 4.032, 7.66], [1.86, 5.415, 5.497], [4.829, 0.07, 7.785], [0.634, 2.966, 10.286], [8.671, 1.874, 10.564], [2.594, 0.757, 6.582], [7.766, 3.491, 6.577], [6.698, 2.131, 15.492], [0.278, 0.039, 5.702], [2.464, 6.873, 5.968], [3.015, 7.553, 12.302], [0.528, 1.597, 7.891], [0.132, 7.144, 10.888], [1.073, 1.298, 6.361], [7.456, 7.86, 13.824], [7.549, 4.931, 14.898], [9.167, 5.029, 19.192], [2.471, 8.692, 23.208], [1.001, 8.695, 21.815], [6.816, 7.187, 16.484], [8.972, 8.703, 21.607], [2.473, 1.69, 23.208], [7.503, 8.5, 19.87], [7.054, 10.476, 20.137], [2.141, 7.374, 19.63], [1.326, 10.443, 23.629], [5.961, 1.692, 18.044], [2.472, 5.188, 23.206], [10.389, 3.441, 22.092], [5.524, 3.236, 20.026], [7.726, 5.193, 23.192], [3.77, 6.94, 23.578], [5.135, 6.942, 22.102], [1.965, 1.242, 19.58], [3.769, 10.441, 23.583], [0.201, 3.879, 19.965], [1.234, 5.339, 17.863], [4.004, 7.733, 17.465], [8.972, 1.692, 21.61], [6.059, 8.647, 18.544], [1.004, 5.19, 21.809], [5.133, 10.442, 22.105], [2.069, 5.135, 19.561], [4.198, 9.752, 11.246], [7.481, 6.393, 19.273], [4.909, 8.159, 14.381], [3.718, 8.696, 21.622], [9.199, 5.155, 17.19], [8.205, 3.244, 18.785], [3.945, 5.264, 18.572], [8.823, 8.952, 18.492], [6.248, 8.693, 21.809], [5.136, 3.441, 22.102], [7.831, 3.752, 16.39], [2.776, 3.14, 19.367], [6.25, 1.69, 21.816], [0.732, 8.079, 17.225], [10.391, 6.942, 22.091], [0.283, 8.49, 19.019], [9.023, 6.945, 23.56], [6.58, 10.44, 23.627], [7.725, 8.693, 23.194], [8.976, 5.194, 21.607], [5.754, 6.422, 18.132], [1.325, 3.442, 23.629], [9.021, 10.445, 23.57], [3.722, 1.689, 21.622], [0.443, 10.387, 19.946], [3.553, 8.582, 15.726], [9.48, 7.119, 15.24], [7.727, 1.691, 23.198], [10.387, 10.445, 22.095], [3.77, 3.438, 23.578], [3.771, 8.437, 19.372], [7.042, 1.909, 19.71], [6.25, 5.193, 21.808], [6.58, 3.446, 23.623], [1.328, 6.939, 23.623], [10.125, 6.824, 19.947], [9.02, 3.444, 23.563], [0.605, 6.26, 16.198], [3.722, 5.188, 21.622], [4.539, 3.378, 18.284], [1.004, 1.693, 21.813], [6.582, 6.944, 23.622], [3.386, 10.405, 19.465], [6.183, 10.12, 12.948], [8.212, 1.395, 14.105], [8.495, 10.153, 15.258], [5.433, 1.273, 16.368], [2.252, 5.826, 13.221], [2.621, 10.32, 15.733], [8.872, 4.352, 11.226], [9.292, 2.719, 15.361], [2.197, 7.122, 15.136], [0.274, 3.171, 14.46], [6.061, 4.5, 17.374], [3.587, 4.244, 12.846], [1.578, 1.275, 17.675], [9.812, 8.336, 11.783], [7.276, 4.911, 11.298], [7.788, 6.592, 15.151], [5.055, 7.057, 20.065], [0.798, 4.838, 14.698], [7.223, 9.24, 16.794], [9.434, 8.81, 13.987]]}, "structure_after_r2SCAN": {"cell_angstrom": [10.5, 10.5, 29.0], "elements": "O O Si O Si O Si O O O O Si O Si O O Si O O O O O O Si O O O O Si O O O Si Si Si O O Si O O Si O Si O O Si Si O O Si O Si Si O Si Si O O O O O O O O O O O Si O O Si Si O O Hf Hf O O O Hf Hf O O O O Hf Hf O Hf O Hf Hf O O O O O O O Hf Hf O O O O O O O O O Hf Hf O O O Hf Hf O O Hf O Hf O O O O Hf O Hf Hf O Hf Hf O O O O O Hf O Hf O O O O Tm O Al Tm O O O O Al O O O O Al Al O O Tm Tm", "tags": "00001100111011010101000000110000100001011011001110101111010001100100101011122122111212212221211121221111211112211212122221222111222112221212122111111111111111111111", "positions_angstrom": [[2.664, 7.051, 7.588], [5.564, 3.476, 8.059], [6.219, 0.589, 7.089], [2.446, 10.055, 8.999], [4.765, 3.375, 12.07], [6.138, 1.017, 10.526], [6.163, 3.412, 6.559], [1.375, 8.033, 5.555], [5.334, 10.138, 15.882], [7.093, 6.283, 10.309], [5.702, 7.854, 11.77], [8.824, 4.387, 7.377], [6.327, 3.854, 12.173], [2.312, 1.335, 15.936], [7.292, 1.156, 8.201], [0.714, 6.002, 11.763], [5.41, 6.345, 6.065], [4.043, 7.303, 9.832], [6.736, 7.254, 5.756], [0.176, 10.25, 10.175], [0.376, 8.959, 7.806], [8.032, 5.595, 8.057], [9.531, 3.603, 8.617], [0.558, 3.048, 8.639], [3.46, 4.846, 8.638], [6.916, 9.828, 6.355], [4.642, 1.757, 12.46], [3.792, 2.114, 16.298], [0.179, 8.973, 6.208], [4.008, 6.889, 5.371], [3.392, 2.081, 8.659], [5.607, 4.732, 5.741], [9.741, 3.007, 11.154], [7.649, 8.38, 6.547], [3.836, 6.4, 8.515], [9.908, 4.815, 6.236], [5.872, 1.86, 6.092], [6.152, 8.553, 13.139], [5.21, 6.528, 7.664], [1.328, 7.942, 10.046], [9.459, 9.82, 11.128], [7.77, 8.082, 8.157], [4.163, 8.122, 11.234], [9.567, 6.869, 9.681], [9.162, 8.438, 5.909], [3.307, 0.58, 8.037], [8.059, 6.785, 9.114], [8.127, 9.914, 10.209], [9.276, 0.051, 12.542], [0.934, 4.253, 6.131], [10.049, 2.647, 12.717], [4.21, 3.451, 8.923], [7.574, 0.908, 9.797], [1.501, 2.106, 14.819], [1.074, 9.293, 9.21], [5.232, 0.432, 11.734], [0.987, 2.714, 5.509], [4.506, 3.476, 10.478], [1.383, 4.032, 7.66], [1.86, 5.415, 5.497], [4.829, 0.07, 7.785], [0.658, 2.95, 10.27], [8.645, 1.902, 10.53], [2.594, 0.757, 6.582], [7.766, 3.491, 6.577], [6.634, 2.231, 15.164], [0.278, 0.039, 5.702], [2.464, 6.873, 5.968], [3.095, 7.614, 12.283], [0.528, 1.597, 7.891], [0.16, 7.135, 10.836], [1.073, 1.298, 6.361], [7.591, 8.021, 13.69], [7.55, 5.011, 14.54], [9.286, 5.094, 18.793], [2.485, 8.739, 22.857], [1.014, 8.742, 21.463], [6.867, 7.202, 16.227], [8.985, 8.75, 21.256], [2.486, 1.737, 22.856], [7.578, 8.534, 19.522], [7.146, 10.542, 19.764], [2.158, 7.429, 19.282], [1.339, 10.491, 23.278], [5.978, 1.755, 17.699], [2.486, 5.235, 22.854], [10.402, 3.489, 21.741], [5.531, 3.295, 19.68], [7.739, 5.241, 22.841], [3.784, 6.988, 23.227], [5.148, 6.99, 21.751], [1.954, 1.292, 19.27], [3.782, 10.488, 23.232], [0.205, 3.853, 19.68], [0.951, 5.406, 17.759], [4.034, 7.77, 17.141], [8.985, 1.74, 21.259], [6.065, 8.693, 18.281], [1.017, 5.238, 21.458], [5.146, 10.49, 21.754], [2.1, 5.166, 19.3], [4.194, 9.804, 11.199], [7.51, 6.428, 18.946], [5.049, 8.145, 14.227], [3.731, 8.744, 21.271], [9.127, 5.268, 16.799], [8.225, 3.341, 18.441], [3.857, 5.291, 18.193], [8.854, 8.974, 18.122], [6.261, 8.741, 21.458], [5.15, 3.489, 21.751], [7.768, 3.839, 16.068], [2.771, 3.181, 19.055], [6.263, 1.738, 21.464], [0.745, 8.158, 16.88], [10.404, 6.99, 21.74], [0.317, 8.556, 18.681], [9.036, 6.993, 23.209], [6.593, 10.488, 23.276], [7.738, 8.741, 22.843], [8.989, 5.242, 21.256], [5.774, 6.451, 17.821], [1.338, 3.49, 23.278], [9.034, 10.492, 23.219], [3.735, 1.736, 21.27], [0.445, 10.433, 19.616], [3.576, 8.593, 15.412], [9.544, 7.133, 14.964], [7.74, 1.739, 22.847], [10.4, 10.492, 21.744], [3.783, 3.485, 23.227], [3.801, 8.492, 19.032], [7.076, 1.976, 19.352], [6.263, 5.241, 21.457], [6.594, 3.493, 23.272], [1.341, 6.987, 23.272], [10.107, 6.929, 19.629], [9.034, 3.491, 23.212], [0.57, 6.266, 15.961], [3.735, 5.236, 21.27], [4.519, 3.414, 17.956], [1.017, 1.741, 21.462], [6.595, 6.992, 23.27], [3.38, 10.461, 19.124], [6.239, 10.199, 12.858], [8.191, 1.458, 13.857], [8.562, 10.284, 15.121], [5.408, 1.339, 16.039], [2.33, 5.818, 13.109], [2.592, 10.31, 15.441], [8.94, 4.393, 11.182], [9.259, 2.768, 15.189], [2.199, 7.122, 14.93], [0.246, 3.174, 14.302], [6.008, 4.55, 17.047], [3.741, 4.275, 12.879], [1.551, 1.29, 17.376], [9.86, 8.318, 11.754], [7.338, 4.901, 11.289], [7.853, 6.651, 14.882], [5.017, 7.05, 19.723], [0.841, 4.813, 14.549], [7.181, 9.29, 16.477], [9.71, 8.987, 13.991]]}, "notes_on_the_results": {"known_limit": "Where our DFT code holds a lanthanide's 4f shell in the core, it uses pslibrary's PAW files with an added f projector. That projector was set by agreement with VASP, so a repeat in VASP isn't wholly independent. "}, "run_times": ["melt and quench of 2 cells with the learned potential PET-MAD, 64 runs (164 atoms): 3,037 to 5,929 s each on 4 vCPUs (AMD EPYC, Intel Xeon).", "r²SCAN relaxation in our DFT code, 127 runs (164 atoms): 94 to 840 s each on 16 vCPUs (AMD EPYC, Intel Xeon).", "HSE06 single point in our DFT code, 4 runs (164 atoms): 530 to 1,198 s each on 16 vCPUs (AMD EPYC, Intel Xeon)."]}